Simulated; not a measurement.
{"material": "amorphous C₅₇H₄₃ at 1.752 g/cm³", "nominal_atomic_percent": {"C": 57.0, "H": 43.0}, "how_its_cells_were_made": "Learned potentials (NEPs) cooled 6 melts of about 144 atoms (starting temperature 4000 K) at 8.8 K/ps, at the stated density. Of several coolings of each, the amorphous one of lowest energy was annealed by the learned potential PET-MAD. The amorphous ones were 6 from NEP89. VASP, in r²SCAN+rVV10 without spin, then relaxed each glass's atoms at 0 K. Springs hindered gas molecules from forming while it was hot. The density is an input. So fast a quench leaves far more dangling bonds than a real film has, and the composition may really crystallise or unmix.", "cell": "Number 4 of 6. One cell's values scatter about the glass's.", "atoms_in_the_cell": {"C": 82, "H": 62}, "structure": {"method": "A learned potential's quench, last relaxed in r²SCAN+rVV10 by our DFT code.", "cubic_cell_side_angstrom": 9.976, "positions_angstrom": {"C": [[5.92, 2.81, 4.64], [1.99, 8.12, 3.76], [8.79, 1.74, 1.77], [0.86, 8.26, 4.73], [8.21, 3.66, 5.37], [3.9, 4.23, 3.93], [5.81, 2.09, 6.09], [2.56, 9.35, 3.4], [9.78, 4.3, 2.69], [3.98, 8.01, 5.85], [7.57, 9.17, 4.56], [6.95, 7.53, 9.72], [1.01, 8.37, 6.22], [7.13, 2.02, 9.21], [5.4, 6.07, 5.82], [7.63, 5.31, 1.98], [0.42, 5.55, 3.1], [8.2, 7.26, 6.27], [7.29, 7.79, 7.35], [2.89, 2.41, 0.07], [0.16, 8.88, 8.83], [5.08, 7.33, 5.35], [9.79, 9.63, 2.13], [7.93, 8.48, 0.12], [0.3, 4.97, 6.02], [9.42, 6.6, 3.36], [6.74, 3.94, 5.31], [4.54, 5.41, 6.73], [8.05, 6.54, 2.74], [4.8, 6.31, 0.24], [9.94, 6.91, 0.11], [1.87, 0.64, 3.33], [8.39, 8.06, 5.03], [8.85, 4.85, 5.69], [4.32, 2.76, 0.45], [1.11, 6.71, 9.13], [4.6, 3.02, 3.97], [8.66, 2.35, 5.49], [0.04, 0.35, 8.43], [2.26, 3.44, 9.11], [3.42, 6.09, 7.18], [4.46, 1.69, 6.67], [5.85, 0.64, 2.35], [3.98, 1.83, 3.53], [4.49, 0.53, 7.67], [0.78, 3.57, 9.44], [8.55, 4.18, 2.07], [9.56, 7.56, 4.31], [1.47, 8.12, 8.62], [4.62, 0.64, 2.98], [2.51, 6.91, 3.22], [1.89, 3.11, 3.34], [5.78, 7.41, 0.47], [3.62, 7.02, 2.36], [2.51, 8.72, 9.58], [9.36, 0.73, 7.14], [2.52, 3.08, 7.63], [1.81, 5.6, 3.33], [7.88, 5.88, 5.78], [4.34, 8.24, 2.27], [0.57, 3.12, 2.89], [6.3, 9.53, 1.57], [0.6, 0.7, 2.8], [9.56, 1.91, 6.49], [9.29, 8.19, 9.6], [2.56, 4.35, 3.51], [9.97, 1.91, 2.55], [3.87, 9.4, 2.91], [8.64, 0.4, 1.51], [6.63, 5.41, 5.44], [7.2, 6.76, 8.47], [8.15, 2.97, 1.35], [3.92, 3.0, 7.18], [3.14, 7.39, 6.77], [7.39, 3.08, 0.22], [5.49, 8.37, 1.44], [6.16, 3.46, 6.67], [4.1, 5.89, 1.52], [7.6, 9.52, 0.98], [1.9, 8.05, 7.16], [4.8, 4.01, 6.98], [2.57, 1.86, 3.45]], "H": [[6.2, 2.2, 8.69], [6.56, 1.32, 6.21], [0.44, 9.14, 1.38], [6.87, 9.53, 5.31], [1.95, 6.21, 9.6], [3.27, 5.22, 1.29], [5.29, 5.43, 9.79], [5.16, 9.72, 7.33], [4.92, 1.87, 0.62], [4.79, 3.33, 9.63], [0.11, 8.81, 6.6], [2.03, 3.82, 7.0], [6.41, 6.05, 8.27], [7.91, 2.01, 8.44], [4.81, 0.82, 8.67], [0.77, 6.11, 8.29], [3.5, 0.1, 7.75], [6.88, 3.6, 7.48], [0.87, 4.21, 5.49], [6.46, 1.53, 2.35], [0.32, 2.59, 9.55], [2.43, 9.8, 9.65], [2.05, 2.12, 7.42], [5.7, 7.79, 4.6], [7.72, 8.71, 7.74], [0.45, 4.81, 7.09], [3.53, 8.48, 9.29], [7.45, 5.59, 0.94], [0.72, 5.94, 5.79], [0.67, 4.08, 0.42], [0.32, 7.07, 1.13], [8.01, 1.59, 5.11], [7.09, 1.02, 9.62], [6.57, 2.24, 4.0], [2.34, 8.32, 0.61], [1.04, 0.78, 8.47], [8.55, 0.1, 6.79], [2.28, 2.29, 0.96], [7.99, 7.4, 2.08], [6.98, 8.92, 3.66], [2.75, 4.4, 9.31], [3.77, 9.01, 5.53], [0.54, 9.3, 4.55], [4.36, 3.35, 1.36], [6.3, 8.03, 7.0], [0.19, 4.12, 8.71], [4.81, 5.28, 2.09], [9.46, 0.83, 9.25], [4.42, 5.14, 4.2], [3.79, 1.38, 5.86], [2.88, 1.45, 9.53], [7.32, 6.74, 3.52], [0.29, 2.61, 6.91], [7.04, 4.07, 9.91], [2.75, 5.6, 7.86], [6.65, 4.96, 2.33], [9.44, 8.82, 2.75], [8.14, 6.19, 8.51], [4.07, 6.62, 9.46], [9.18, 7.15, 6.75], [8.2, 0.02, 4.22], [9.28, 6.05, 0.16]]}}, "density": {"method": "It's an input.", "g_per_cm3": 1.75}, "pressure": {"method": "The static pressure at that density, in r²SCAN+rVV10 by our DFT code.", "known_error": "It was within 1.5 GPa of VASP's in 19 films. It depends on the quench, and isn't a prediction of a deposited film's stress.", "gpa": 5.6}, "thermal_conductivity": {"method": "Calculated by the harmonic theory of Allen and Feldman, in r²SCAN+rVV10 without spin, by our plane-wave PAW DFT code. That relaxed the cell's atoms again at its volume, to 0.003 eV/Å, and found its force constants by perturbation theory, at 500 eV and the k-point (¼, ¼, ¼). They were interpolated to 4×4×4 wavevectors. The long-ranged forces of the Born charges are left out in this cell, where the filled and empty levels at that k-point, which may be a defect's, lie within 0.5 eV, and the levels there are smeared by 0.05 eV. A mode's diffusivity sums its couplings to the others by the heat flux, and we gave that sum's delta function a Gaussian's standard deviation of 2.5 meV, which is four spacings of the lower half of the modes. The modes have Bose–Einstein statistics, and the structure is frozen at every temperature. Anharmonicity, the long free paths of sound waves, any electrons' heat and a film's interfaces are left out.", "known_error": "It failed its check, and can read far too low. For 17 films of silicon nitride, silicon and carbon at room temperature, it gave a median 0.7 of the measured value, and 0.4 to 1.0 for eight in ten. It told them apart no better than one constant does. Hydrogenated silicon came out at a third of the measured value, and a bulk diamond-like carbon at under a tenth. Three carbon films read 0.8 to 1.5 at room temperature, and 0.4 to 0.9 at 100 K.", "at_300_k_w_per_m_k": 0.957, "along_x_y_and_z_at_300_k_w_per_m_k": [1.16, 1.08, 0.627], "by_temperature_w_per_m_k": {"100 K": 0.358, "150 K": 0.548, "200 K": 0.709, "250 K": 0.843, "300 K": 0.957, "400 K": 1.13, "500 K": 1.25, "600 K": 1.34}}, "run_times": ["r²SCAN+rVV10 relaxation, perturbation theory and Allen–Feldman sums in our DFT code (144 atoms): 597 s on 16 vCPUs (AMD EPYC)."]}